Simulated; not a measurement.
{"formula": "MgCoCu", "space_group": "Imma", "property": "Bader charges", "method": {"name": "r²SCAN, with Bader's analysis of the density", "program": "our DFT code", "known_error": "In our tests on over 100 crystals, our DFT code's and VASP's mean charges of an element differed by 0.01 e in the median, and by about 0.3 e at most, in perchlorates, where our DFT code's match a calculation with all the electrons."}, "notes": ["A Bader charge is not an oxidation state: in a salt it's usually smaller, and in an alloy it also counts how the atoms share the space.", "Our own script averages the atoms' charges, and gives any maximum of the density on a bond between two like atoms of a non-metal or metalloid to those atoms.", "Electrons between the atoms, as in an electride, count as an atom's unless the density has a maximum there.", "The remaining notes are on the crystal's structure and ground state.", "r²SCAN puts the magnetic metals Cr, Fe and Co too low in energy beside many of their compounds, so one that has been made can seem unstable, most of all where that element is among its competing phases.", "r²SCAN can give a metal moments that are too large, or that the real one lacks, and can choose the wrong order."], "structure": {"cell": {"a": 4.775, "b": 5.009, "c": 6.898}, "sites": [["Mg", "4e", 0, 0.25, 0.6202], ["Co", "4c", 0.25, 0.25, 0.25], ["Cu", "4a", 0, 0, 0]], "relaxed_in": "r²SCAN", "starting_structure": "a calculated one from the Alexandria database"}, "values": {"mean_charges_e": {"Mg": 1.57, "Co": -0.77, "Cu": -0.81}, "mean_basin_volumes_Å3": {"Mg": 5.9, "Co": 17.8, "Cu": 17.5}}, "ground_state": {"method": "r²SCAN", "program": "our DFT code", "energy_above_hull_meV_per_atom": 101, "magnetic_order": "antiferromagnetic"}, "run_times": {"this_property": ["Our DFT code, r²SCAN single point with Bader charges (12 atoms, 490 k-points, spin-polarised): 23 s on 16 vCPUs (AMD EPYC)."]}}